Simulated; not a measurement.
{"series": "CH3CH(CH3)OH* → CH3CH(CH3)O* + H*, on the clean faces of conductors", "what_changes": "the face", "about": "These values are gathered from the members' own records, and the series may have further members that aren't given here. A pair of members is compared in the methods that have both. The methods disagree on it if two put it in opposite orders, each by more than any stated margin, and it's otherwise too close to tell if one is within that margin. Signs are counted likewise. A percentage is null where the mean size is within the margin. Agreement between methods doesn't show that they're right.", "quantities": [{"quantity": "the reaction's energy, in eV", "methods_and_checks": ["Plane-wave PAW DFT. rev-vdW-DF2 made the structures and vibrations, from starts that learned potentials proposed, and r²SCAN+rVV10, optB88-vdW and RPBE are single points on those structures. optB88-vdW is close kin to rev-vdW-DF2, so their agreement shows little, and RPBE has no dispersion, so it binds large fragments too weakly. A star marks what is adsorbed. Each fragment is alone in its cell on a clean face, where a film that grows is crowded and rough. Energies are electronic, with no zero-point energy unless they say so. Against 9 binding energies of H, O and small molecules on Ru, Rh and Ir, derived from measurements, the mean absolute error was 0.33 eV (29% of the mean size) in rev-vdW-DF2, 0.49 (43%) in r²SCAN+rVV10, 0.33 (29%) in optB88-vdW and 0.29 (25%) in RPBE. In rev-vdW-DF2, all of them were too strong. RPBE's error is mostly that of NH₃ and two alkanes, which it binds too weakly or not at all. In rev-vdW-DF2, 7 differences between them of over 0.2 eV (0.61 on average) were 25% off, and 100% had the right sign. So rev-vdW-DF2 missed our pass mark (0.2 eV and 25%, with differences under 50% off and 85% right in sign). Trends between faces are barely tested. No measured case had a halogen, a precursor or a large ligand, or was on Mo or a compound."], "members": [{"member": "Al₃Ti(110)", "rev-vdW-DF2": -0.88, "r²SCAN+rVV10": -0.88, "optB88-vdW": -0.94, "RPBE": -0.6}, {"member": "C49-TiSi₂(021)", "rev-vdW-DF2": -1.45, "r²SCAN+rVV10": -1.61, "optB88-vdW": -1.49, "RPBE": -1.01}, {"member": "C54-TiSi₂(111)", "rev-vdW-DF2": -0.85, "r²SCAN+rVV10": -0.94, "optB88-vdW": -0.87, "RPBE": -0.52}, {"member": "C54-TiSi₂(131)", "rev-vdW-DF2": -0.73, "r²SCAN+rVV10": -0.65, "optB88-vdW": -0.78, "RPBE": -0.62}, {"member": "Co(0001)", "rev-vdW-DF2": -0.89, "r²SCAN+rVV10": -1.15, "optB88-vdW": -0.87, "RPBE": -0.53}, {"member": "Cu(111)", "rev-vdW-DF2": -0.13, "r²SCAN+rVV10": -0.41, "optB88-vdW": -0.12, "RPBE": 0.24}, {"member": "Ir(111)", "rev-vdW-DF2": 0.05, "r²SCAN+rVV10": -0.05, "optB88-vdW": 0.05, "RPBE": 0.33}, {"member": "Mo(110)", "rev-vdW-DF2": -1.58, "r²SCAN+rVV10": -1.7, "optB88-vdW": -1.6, "RPBE": -1.34}, {"member": "Ni(111)", "rev-vdW-DF2": -0.68, "r²SCAN+rVV10": -0.93, "optB88-vdW": -0.66, "RPBE": -0.32}, {"member": "Pt(111)", "rev-vdW-DF2": 0.38, "r²SCAN+rVV10": 0.13, "optB88-vdW": 0.47, "RPBE": 0.84}, {"member": "Rh(111)", "rev-vdW-DF2": -0.29, "r²SCAN+rVV10": -0.42, "optB88-vdW": -0.26, "RPBE": 0.01}, {"member": "Ru(0001)", "rev-vdW-DF2": -0.79, "r²SCAN+rVV10": -0.89, "optB88-vdW": -0.75, "RPBE": -0.51}, {"member": "TiN(100)", "rev-vdW-DF2": -0.22, "r²SCAN+rVV10": -0.47, "optB88-vdW": -0.37, "RPBE": -0.25}, {"member": "Ti₅Si₃(0001)", "note": "CH3CH(CH3)OH* has no spin in r²SCAN+rVV10, which would make the slab a stronger magnet. Its energy includes rev-vdW-DF2's change with spin less the clean slab's, of -0.01 eV. CH3CH(CH3)OH* had the program's warning on its electronic state: unconfirmed state. CH3CH(CH3)O* has no spin in r²SCAN+rVV10, which would make the slab a stronger magnet. Its energy includes rev-vdW-DF2's change with spin less the clean slab's, of -0.03 eV. CH3CH(CH3)O* had the program's warning on its electronic state: unconfirmed state. H* has no spin in r²SCAN+rVV10, which would make the slab a stronger magnet. Its energy includes rev-vdW-DF2's change with spin less the clean slab's, of -0.03 eV. H* had the program's warning on its electronic state: changed order, unconfirmed state.", "rev-vdW-DF2": -2.98, "r²SCAN+rVV10": -3.12, "optB88-vdW": -2.97, "RPBE": -2.33}, {"member": "W(110)", "rev-vdW-DF2": -1.53, "r²SCAN+rVV10": -1.74, "optB88-vdW": -1.51, "RPBE": -1.19}, {"member": "γ-TiAl(110)", "rev-vdW-DF2": -1.22, "r²SCAN+rVV10": -1.24, "optB88-vdW": -1.29, "RPBE": -0.87}], "agreement": {"margin": 0.05, "all methods but RPBE": {"on_each_member's_sign": {"agree": 15, "disagree": 0, "too_close_to_tell": 1}, "on_each_pair's_order": {"agree": 106, "disagree": 4, "too_close_to_tell": 10}}, "all methods": {"on_each_member's_sign": {"agree": 13, "disagree": 1, "too_close_to_tell": 2}, "on_each_pair's_order": {"agree": 102, "disagree": 7, "too_close_to_tell": 11}}, "r²SCAN+rVV10 against rev-vdW-DF2": {"on_each_member's_sign": {"agree": 15, "disagree": 0, "too_close_to_tell": 1}, "on_each_pair's_order": {"agree": 108, "disagree": 0, "too_close_to_tell": 12}, "mean_difference": -0.142, "mean_absolute_difference_as_percent_of_the_mean_size": 16.7, "mean_absolute_difference_in_changes_between_members_as_percent_of_their_mean_size": 13.6}, "optB88-vdW against rev-vdW-DF2": {"on_each_member's_sign": {"agree": 15, "disagree": 0, "too_close_to_tell": 1}, "on_each_pair's_order": {"agree": 112, "disagree": 1, "too_close_to_tell": 7}, "mean_difference": -0.0106, "mean_absolute_difference_as_percent_of_the_mean_size": 4.4, "mean_absolute_difference_in_changes_between_members_as_percent_of_their_mean_size": 6.9}, "RPBE against rev-vdW-DF2": {"on_each_member's_sign": {"agree": 13, "disagree": 1, "too_close_to_tell": 2}, "on_each_pair's_order": {"agree": 108, "disagree": 4, "too_close_to_tell": 8}, "mean_difference": 0.32, "mean_absolute_difference_as_percent_of_the_mean_size": 35.4, "mean_absolute_difference_in_changes_between_members_as_percent_of_their_mean_size": 17.8}}}, {"quantity": "the barrier, as the rise from the reactants to the highest of them, the top and the products, in eV", "methods_and_checks": ["Plane-wave PAW DFT. rev-vdW-DF2 made the structures and vibrations, from starts that learned potentials proposed, and r²SCAN+rVV10, optB88-vdW and RPBE are single points on those structures. optB88-vdW is close kin to rev-vdW-DF2, so their agreement shows little, and RPBE has no dispersion, so it binds large fragments too weakly. A star marks what is adsorbed. Each fragment is alone in its cell on a clean face, where a film that grows is crowded and rough. Energies are electronic, with no zero-point energy unless they say so. Against 15 barriers of small molecules on Ru, Rh, Ir and NiAl, derived from measurements (three are those of functionals that match molecular beams, one of them RPBE), the mean absolute error was 0.41 eV (46% of the mean size) in rev-vdW-DF2, 0.50 (55%) in r²SCAN+rVV10, 0.35 (39%) in optB88-vdW and 0.16 (18%) in RPBE. On average rev-vdW-DF2 put the 7 from the gas 0.56 eV (77%) too low, the 5 splittings on the surface 0.29 eV (31%) too low and the 3 recombinations 0.28 eV (22%) too high. In rev-vdW-DF2, 29 differences between them of over 0.2 eV (0.87 on average) were 58% off, and 86% had the right sign. So rev-vdW-DF2 missed our pass mark (0.2 eV and 25%, with differences under 50% off and 85% right in sign). RPBE met it. Trends between faces are barely tested. No measured case had a halogen, a precursor or a large ligand, or was on Mo or a silicide."], "members": [{"member": "Al₃Ti(110)", "rev-vdW-DF2": 0.59, "r²SCAN+rVV10": 0.68, "optB88-vdW": 0.59, "RPBE": 0.7}, {"member": "C49-TiSi₂(021)", "rev-vdW-DF2": 0.38, "r²SCAN+rVV10": 0.37, "optB88-vdW": 0.41, "RPBE": 0.78}, {"member": "C54-TiSi₂(111)", "rev-vdW-DF2": 0.41, "r²SCAN+rVV10": 0.44, "optB88-vdW": 0.41, "RPBE": 0.55}, {"member": "C54-TiSi₂(131)", "rev-vdW-DF2": 0.49, "r²SCAN+rVV10": 0.56, "optB88-vdW": 0.5, "RPBE": 0.56}, {"member": "Co(0001)", "rev-vdW-DF2": 0.73, "r²SCAN+rVV10": 0.71, "optB88-vdW": 0.78, "RPBE": 0.96}, {"member": "Cu(111)", "rev-vdW-DF2": 1.09, "r²SCAN+rVV10": 1.03, "optB88-vdW": 1.13, "RPBE": 1.33}, {"member": "Ir(111)", "rev-vdW-DF2": 0.71, "r²SCAN+rVV10": 0.75, "optB88-vdW": 0.75, "RPBE": 0.9}, {"member": "Mo(110)", "rev-vdW-DF2": 0.28, "r²SCAN+rVV10": 0.29, "optB88-vdW": 0.3, "RPBE": 0.37}, {"member": "Ni(111)", "rev-vdW-DF2": 0.85, "r²SCAN+rVV10": 0.76, "optB88-vdW": 0.89, "RPBE": 1.07}, {"member": "Pt(111)", "rev-vdW-DF2": 0.82, "r²SCAN+rVV10": 0.83, "optB88-vdW": 0.86, "RPBE": 1.02}, {"member": "Rh(111)", "rev-vdW-DF2": 0.79, "r²SCAN+rVV10": 0.83, "optB88-vdW": 0.84, "RPBE": 0.97}, {"member": "Ru(0001)", "rev-vdW-DF2": 0.7, "r²SCAN+rVV10": 0.75, "optB88-vdW": 0.75, "RPBE": 0.87}, {"member": "TiN(100)", "rev-vdW-DF2": 0.38, "r²SCAN+rVV10": 0.35, "optB88-vdW": 0.4, "RPBE": 0.48}, {"member": "Ti₅Si₃(0001)", "note": "The saddle's mode hardly changes the reacting O–H distance, so it's mainly another motion, such as a turn, a slide or an approach to the slab. CH3CH(CH3)OH* has no spin in r²SCAN+rVV10, which would make the slab a stronger magnet. Its energy includes rev-vdW-DF2's change with spin less the clean slab's, of -0.01 eV. CH3CH(CH3)OH* had the program's warning on its electronic state: unconfirmed state. CH3CH(CH3)O* has no spin in r²SCAN+rVV10, which would make the slab a stronger magnet. Its energy includes rev-vdW-DF2's change with spin less the clean slab's, of -0.03 eV. CH3CH(CH3)O* had the program's warning on its electronic state: unconfirmed state. H* has no spin in r²SCAN+rVV10, which would make the slab a stronger magnet. Its energy includes rev-vdW-DF2's change with spin less the clean slab's, of -0.03 eV. H* had the program's warning on its electronic state: changed order, unconfirmed state. The top has no spin in r²SCAN+rVV10, which would make the slab a stronger magnet. Its energy includes rev-vdW-DF2's change with spin less the clean slab's, of -0.03 eV. The top had the program's warning on its electronic state: unconfirmed state.", "rev-vdW-DF2": 0.09, "r²SCAN+rVV10": 0.09, "optB88-vdW": 0.13, "RPBE": 0.47}, {"member": "W(110)", "rev-vdW-DF2": 0.29, "r²SCAN+rVV10": 0.27, "optB88-vdW": 0.33, "RPBE": 0.45}, {"member": "γ-TiAl(110)", "rev-vdW-DF2": 0.38, "r²SCAN+rVV10": 0.45, "optB88-vdW": 0.38, "RPBE": 0.57}], "agreement": {"margin": 0.05, "all methods but RPBE": {"on_each_member's_sign": {"agree": 16, "disagree": 0}, "on_each_pair's_order": {"agree": 102, "disagree": 1, "too_close_to_tell": 17}}, "all methods": {"on_each_member's_sign": {"agree": 16, "disagree": 0}, "on_each_pair's_order": {"agree": 93, "disagree": 6, "too_close_to_tell": 21}}, "r²SCAN+rVV10 against rev-vdW-DF2": {"on_each_member's_sign": {"agree": 16, "disagree": 0}, "on_each_pair's_order": {"agree": 103, "disagree": 1, "too_close_to_tell": 16}, "mean_difference": 0.0113, "mean_absolute_difference_as_percent_of_the_mean_size": 7.1, "mean_absolute_difference_in_changes_between_members_as_percent_of_their_mean_size": 18.6}, "optB88-vdW against rev-vdW-DF2": {"on_each_member's_sign": {"agree": 16, "disagree": 0}, "on_each_pair's_order": {"agree": 106, "disagree": 0, "too_close_to_tell": 14}, "mean_difference": 0.0294, "mean_absolute_difference_as_percent_of_the_mean_size": 5.2, "mean_absolute_difference_in_changes_between_members_as_percent_of_their_mean_size": 6.7}, "RPBE against rev-vdW-DF2": {"on_each_member's_sign": {"agree": 16, "disagree": 0}, "on_each_pair's_order": {"agree": 99, "disagree": 3, "too_close_to_tell": 18}, "mean_difference": 0.192, "mean_absolute_difference_as_percent_of_the_mean_size": 34.2, "mean_absolute_difference_in_changes_between_members_as_percent_of_their_mean_size": 32.9}}}]}